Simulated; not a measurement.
{"formula": "Sr2MgReO6", "space_group": "C2/m", "property": "magnetic ground state among collinear orders", "method": {"name": "r²SCAN", "program": "dft", "known_error": "On oxides and halides that come out as metals without a U in our tests, it told rightly whether a magnet has a net moment or is an antiferromagnet in 25 of 44, and gave moments to 32 of 38 that have no magnetic order. Its competing phases and elements may have used one too. Put on one zero, their energies agreed within 0.13 meV per atom in nine of ten, but about one magnetic run in fifty ended in another state."}, "notes": ["The moments are spins alone, and a site's is that within a sphere whose radius is about 0.4 of its atom's shortest bond. That holds only a third to three quarters of a 4d or 5d ion's spin.", "The values with spin–orbit coupling rest on a further run, with no atom moved and the spins started along c. All the others leave it out.", "The polarisation is averaged over about 0.1 eV.", "Without a U, r²SCAN can turn an insulating oxide or halide with moments into a metal.", "The magnetic orders were compared without spin–orbit coupling, which is strong on Re, and can change which is lowest.", "r²SCAN can give a metal moments that are too large, or that the real one lacks, and can choose the wrong order."], "caution": "Some of these results are doubtful; see the notes after them.", "structure": {"cell": {"a": 9.651, "b": 5.559, "c": 5.601, "beta": 125.41}, "sites": [["Sr", "4i", 0.2499, 0, 0.749], ["Mg", "2a", 0, 0, 0], ["Re", "2d", 0, 0.5, 0.5], ["O", "4i", 0.2586, 0, 0.2182], ["O", "8j", 0.0206, 0.2582, 0.2795]], "relaxed_in": "r²SCAN", "starting_structure": "a measured one from the Crystallography Open Database"}, "values": {"magnetic_order": "ferromagnetic", "kind_of_order_is_decided_in_this_method": true, "net_moment_μB_per_formula_unit": 1.0, "magnetisation_T": 0.095, "site_moments_μB": {"Re": 0.47}, "spin_polarisation_at_fermi_level_percent": 100, "whole_band_gap_of_the_insulating_spin_eV": 2.79, "with_spin_orbit": {"sizes_of_spin_moments_μB": {"Re": 0.44}, "net_spin_moment_μB_per_formula_unit": 0.96}, "without_it_on_the_same_k_points": {"sizes_of_spin_moments_μB": {"Re": 0.47}, "net_spin_moment_μB_per_formula_unit": 1.0}, "list_of_orders_from_another_structure_or_filling": [{"order": "parallel spins", "energy_meV_per_magnetic_atom": 0}, {"order": "spins opposed in 1/4 of the Re–Re pairs at 5.57 Å", "energy_meV_per_magnetic_atom": 17.9}, {"order": "spins opposed in half of the Re–Re pairs at 5.57 Å", "energy_meV_per_magnetic_atom": 31}, {"order": "spins opposed in 2/3 of the Re–Re pairs at 5.57 Å (0.3 μB on Re)", "energy_meV_per_magnetic_atom": 70}]}, "ground_state": {"method": "r²SCAN", "program": "dft", "energy_above_hull_meV_per_atom": 0}, "notes_on_the_results": {"notes": ["By their coarse meshes of k-points, the list's energies can be several meV off.", "The runs in the list of orders had another structure, spin state or filling of the orbitals than the ground state, so their energies don't measure the coupling of its spins.", "The crystal's relaxation began in space group I4/mmm with 10 atoms in the primitive cell, and didn't keep that symmetry.", "This is the lowest state found from seven collinear starts. The list's distances and energies, per Re, are from rougher runs with fewer k-points, on the structure to which parallel spins first relaxed. With the two compared states relaxed and with the full k-points, the best other state of short period lies 27 meV per Re higher. An order that turns over less often, as with two layers up and two down, lies closer to parallel spins, at +13.4 meV per Re with the full k-points, but isn't counted as the best other state. The list leaves out the state without moments, which lies at +95.", "Parallel spins gain 22 meV per Re on leaving the crystal's symmetry, under which the electrons share a degenerate level's orbitals equally. That comes from filling some of those orbitals rather than others, together with the distortion, and mostly from the filling if the atoms hardly move.", "The ground state's Fermi level lies about 0.5 eV above a gap of about 1.9 eV, with 1 electron between them for every 10 atoms. It is a half-metal, with its gap in the minority spin."]}}